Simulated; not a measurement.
{"formula": "SrCaZnSbP", "space_group": "Cmc2_1", "property": "Seebeck coefficient against doping and temperature", "of": {"carriers": "electrons"}, "method": {"name": "Boltzmann equation at a constant relaxation time, on HSE06's bands with spin–orbit coupling, as our own script fitted them to its levels and r²SCAN's", "program": "The DFT code and BoltzTraP2 26.3.1", "known_error": "In our tests on 16 doped crystals with gaps under 1 eV in r²SCAN, it missed 66 measured coefficients by 20 μV/K in the median, and nine in ten by under 70. Our checks add no k-points between the lines that a note describes, so a value can occasionally be off by several times what they show, above all where many bands cross near an edge, as in a supercell."}, "notes": ["Each mass is that of one parabolic band with as many electrons and the same conductivity or Seebeck coefficient. Those are of the electrons alone, and count the undoped crystal's own among them.", "The values without an axis are for grains of all orientations side by side.", "While one sign of carrier conducts, the coefficient depends on how the relaxation time changes with energy, and not on its length. The second set of values has scattering in proportion to the density of states, which in doped crystals missed measurements by more, nearly always falling short, and sometimes had the wrong sign.", "The highest power factor is sought among the dopings of 10¹⁷ to 10²¹ per cm³ that give the coefficient the carriers' own sign, and leave the Fermi level within 0.5 eV of the gap.", "Doping only moves the Fermi level in the static crystal's bands, which is crude at 10²¹ per cm³. Phonon drag and polarons are left out, and whether the crystal can be so doped or so heated isn't calculated."], "caution": "Some of these results are doubtful; see the notes after them.", "values": {"net_doping_per_cm3": [1e+18, 1e+19, 1e+20, 1e+21], "seebeck_coefficient_microvolt_per_K": {"300 K": [-484, -290, -114, -16], "600 K": [-539, -366, -174, -36], "900 K": [-21, -376, -211, -60]}, "seebeck_coefficient_with_scattering_by_density_of_states_microvolt_per_K": {"300 K": [-428, -239, -96, -4], "600 K": [-428, -335, -155, -12], "900 K": [260, -277, -190, -22]}, "seebeck_coefficient_by_axis_microvolt_per_K": {"a": {"300 K": [-490, -296, -119, -16], "600 K": [-527, -370, -177, -39], "900 K": [111, -361, -214, -64]}, "b": {"300 K": [-448, -253, -78, -22], "600 K": [-491, -325, -136, -49], "900 K": [118, -323, -179, -86]}, "c": {"300 K": [-489, -295, -118, -14], "600 K": [-560, -370, -177, -32], "900 K": [-317, -399, -213, -52]}}, "conductivity_over_relaxation_time_1e18_per_ohm_m_s": {"300 K": [0.049, 0.48, 4.5, 32], "600 K": [0.045, 0.44, 4.2, 32], "900 K": [0.14, 0.43, 4.0, 32]}, "conductivity_over_relaxation_time_by_axis_1e18_per_ohm_m_s": {"a": {"300 K": [0.06, 0.6, 5.8, 44], "600 K": [0.059, 0.57, 5.6, 45], "900 K": [0.25, 0.58, 5.4, 45]}, "b": {"300 K": [0.02, 0.19, 1.3, 5.1], "600 K": [0.014, 0.13, 1.0, 5.3], "900 K": [0.046, 0.11, 0.89, 5.6]}, "c": {"300 K": [0.066, 0.65, 6.3, 48], "600 K": [0.063, 0.62, 6.1, 47], "900 K": [0.13, 0.61, 5.8, 46]}}, "undoped_seebeck_coefficient_microvolt_per_K": {"300 K": 456, "600 K": 239, "900 K": 162}, "undoped_seebeck_coefficient_with_scattering_by_density_of_states_microvolt_per_K": {"300 K": 939, "600 K": 487, "900 K": 325}, "undoped_seebeck_coefficient_by_axis_microvolt_per_K": {"a": {"300 K": 698, "600 K": 371, "900 K": 263}, "b": {"300 K": 455, "600 K": 328, "900 K": 265}, "c": {"300 K": -194, "600 K": -166, "900 K": -156}}, "undoped_conductivity_over_relaxation_time_1e18_per_ohm_m_s": {"300 K": 1.4e-05, "600 K": 0.013, "900 K": 0.16}, "undoped_conductivity_over_relaxation_time_by_axis_1e18_per_ohm_m_s": {"a": {"300 K": 2.6e-05, "600 K": 0.025, "900 K": 0.3}, "b": {"300 K": 5.5e-06, "600 K": 0.0048, "900 K": 0.055}, "c": {"300 K": 9.6e-06, "600 K": 0.0092, "900 K": 0.11}}, "undoped_carriers_of_each_sign_per_cm3": {"300 K": 79000000000000.0, "600 K": 8.4e+16, "900 K": 1.1e+18}, "fermi_level_above_the_conduction_band_bottom_eV": {"300 K": [-0.08, -0.01, 0.07, 0.44], "600 K": [-0.21, -0.09, 0.05, 0.43], "900 K": [-0.33, -0.19, 0.01, 0.42]}, "conductivity_mass_in_electron_masses": {"300 K": [0.58, 0.59, 0.63, 0.87], "600 K": [0.64, 0.64, 0.66, 0.87], "900 K": [0.68, 0.68, 0.7, 0.87]}, "seebeck_mass_in_electron_masses": {"300 K": [0.93, 0.94, 0.91, 0.51], "600 K": [0.86, 0.86, 0.82, 0.61], "900 K": [0.79, 0.79, 0.76, 0.67]}, "highest_power_factor_over_relaxation_time_1e10_W_per_m_K2_s": {"300 K": 6.2, "600 K": 13, "900 K": 19}, "doping_at_that_power_factor_per_cm3": {"300 K": 6e+19, "600 K": 1e+20, "900 K": 2e+20}, "seebeck_coefficient_at_that_power_factor_microvolt_per_K": {"300 K": -150, "600 K": -164, "900 K": -167}, "gap_of_these_bands_eV": 0.61}, "structure": {"cell": {"a": 4.272, "b": 17.81, "c": 7.123}, "sites": [["Sr", "4a", 0, 0.0093, 0], ["Ca", "4a", 0, 0.1915, 0.2372], ["Zn", "4a", 0, 0.3642, 0.0627], ["Sb", "4a", 0, 0.1708, 0.7522], ["P", "4a", 0, 0.4225, 0.7712]], "relaxed_in": "r²SCAN+rVV10", "starting_structure": "a calculated one from the Open Quantum Materials Database"}, "ground_state": {"method": "r²SCAN+rVV10", "program": "dft", "energy_above_hull_meV_per_atom": 55, "magnetic_order": "none"}, "notes_on_the_results": {"notes": ["The bands are r²SCAN's, corrected by a fit to HSE06's own levels at 42 k-points. Near the edges the fit misses a point that is left out of it by about 2 meV, on average.", "The bands have a gap of 0.61 eV, against a gap of 0.33 eV in r²SCAN with spin–orbit coupling.", "Within 0.3 eV of their bottom, the conduction bands have minima at a point near k = (0.46, 0, 0) (2 valleys). Here k is in the reciprocal axes of the conventional cell. Valleys with a barrier of under 15 meV between them count as one. Where two bands cross, the interpolation can make the crossing look like a valley.", "The sums count the calculated bands' states within 1.2 eV of the band edges, with BoltzTraP2's limit on the Fermi function's argument (fd._FD_XMAX) set to 60. For the second set, our script finds the mean squared velocity at each energy in bins of 0.005 meV, on up to eight randomly shifted k-meshes.", "BoltzTraP2 interpolated the bands from 539 k-points that symmetry leaves distinct, and misses further points near the edges by about 1 meV. The crystal's lattice planes lie up to 8.9 Å apart, so each k-point near a band edge was put on a line of 12 across the zone, at right angles to those planes. As a check, the sums were repeated with lines of half as many, and with a Fourier series that is smoother from one line to the next, each time with other random shifts. That changes the given tables of Seebeck coefficients and conductivities by 1% or less, with a coefficient's size taken as at least 86 μV/K and at most 500.", "The undoped crystal's own electrons and holes change the coefficient by 10 μV/K or more up to 10¹⁸ per cm³ at 600 K and up to 10¹⁹ at 900 K, and the second set's often at heavier doping and lower temperature too. Those values hang on the gap, and on giving electrons and holes the same relaxation time.", "The undoped values hang on the gap, and the coefficient above all on the assumption that electrons and holes have the same relaxation time. At 300 and 600 K they hold only for a perfect crystal, since a real one's defects can outnumber so few carriers.", "The remaining notes are on the crystal's structure and ground state.", "In r²SCAN+rVV10, a gap as narrow as this crystal's is often half the real one, or less."]}, "run_times": {"this_property": ["r²SCAN single point, 2 runs (10 atoms): 10 s (40 k-points) and 20 s (162 k-points) on 4 vCPUs (AMD EPYC).", "r²SCAN single point with band energies (10 atoms, 120 k-points, bands at 119 k-points): 16 s on 16 vCPUs (AMD EPYC).", "r²SCAN single point with band energies, 2 runs (10 atoms, 120 k-points): 19 s (bands at 7 k-points) and 20 s (bands at 24 k-points) on 4 vCPUs (AMD EPYC).", "r²SCAN+SOC single point with band energies, 7 runs (10 atoms, 80 k-points): from 12 s (bands at 4 k-points) to 81 s (bands at 104 k-points) on 16 vCPUs, summing to 4.8 min.", "Gaussian-process model of a hybrid's correction to the bands, 3 runs: 1 s each on 4 vCPUs, summing to 3 s.", "HSE06+SOC single point with band energies, 3 runs (10 atoms, 36 k-points, light settings): from 92 s (bands at 9 k-points) to 2.1 min (bands at 12 k-points) on 16 vCPUs (AMD EPYC), summing to 5.2 min.", "r²SCAN+SOC single point with band energies, 3 runs (10 atoms, 80 k-points): from 77 s (bands at 95 k-points) to 1.9 min (bands at 96 k-points) on 16 vCPUs (Intel Xeon), summing to 5.0 min.", "BoltzTraP2, band interpolation and Boltzmann transport, 3 runs (10 atoms, 12 bands): from 20 s to 39 s (both of those: 539 irreducible k-points) on 4 vCPUs (AMD EPYC), summing to 94 s.", "BoltzTraP2, band interpolation and search for valleys (10 atoms, 12 bands, 258 irreducible k-points): 18 s on 4 vCPUs (AMD EPYC).", "Together these used 4.3 vCPU-hours."]}}